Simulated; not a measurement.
{"reaction": "TiI4 → TiI3 + I", "what": "Loss of I from titanium tetraiodide as a radical, in the gas", "about": "Each species is calculated as one uncharged molecule in vacuum, in its lowest form found, whatever its form in a real solid, liquid or vapour. Molecules are chosen to fill series, and some have never been made.", "series": ["Loss of I from MI4 as a radical, in the gas", "Loss of X from TiX4 as a radical, in the gas", "Loss of I from TiI3Z as a radical, in the gas", "Loss of I from TiIZ3 as a radical, in the gas", "Loss of I from TiIₙCp₄₋ₙ as a radical, in the gas", "Loss of I from TiIₙ as a radical, in the gas"], "method": {"program": "The DFT code, in Gaussian basis sets, with all electrons and scalar relativity (X2C).", "structures": "Shapes, conformers and spins were searched with the learned potential OrbMol-v2. The lowest few of each spin were then relaxed in PBE0-D3(BJ), which also gave the harmonic vibrations. That used x2c-TZVPPall on C and H, and the energies' basis on other atoms.", "energies": "Single points on those structures, each with a search for lower electronic states, in x2c-TZVPPall (quadruple zeta from K on) with added diffuse functions, and with no counterpoise correction. Open shells are unrestricted, and so is a singlet where that lowers it. Each species has the spin that is lowest in ωB97M-V, which is the main method. ωB97M(2) is a double hybrid. Its second-order term can fail badly for a partly filled d shell, above all in the first row.", "CCSD(T)": "On restricted Hartree–Fock orbitals, in x2c-TZVPPall, plus MP2's change on going to x2c-QZVPPall with added diffuse functions. Hf to Hg instead have cc-pwCVTZ-PP and cc-pwCVQZ-PP, with core potentials. The valence is correlated, with any shells just under it, and the rest is frozen. It isn't extrapolated to a complete basis.", "thermal_terms": "An ideal gas at 1 bar, of rigid rotors with PBE0-D3(BJ)'s unscaled harmonic vibrations. The entropy of modes under about 100 cm⁻¹ is damped by Grimme's formula. Only one conformer counts, so entropies and free energies of floppy molecules are rough. All the methods share these terms, and the spin–orbit shift.", "charges_and_bond_orders": "Intrinsic charges and spin populations come from the DFT code's own form of intrinsic atomic orbitals, and bond orders are Wiberg–Mayer indices in similar orbitals.", "spin_orbit_coupling": "Its shift is that of self-consistent two-component PBE0, in a triple-zeta basis with spin–orbit core potentials on heavy atoms. A light degenerate radical has its first-order lowering instead, and a free F, Cl or Br atom has its hydride's shift plus that lowering (an atom's from the DFT code's built-in PBE atom)."}, "check_against_measurements": "On 30 measured transition metals' bond enthalpies (nearly all to F, Cl or methyl, and none of them to Zr or Hf), ωB97M-V is off by a mean of 18 kJ/mol (4.8%), and passes the marks that were set beforehand. Its changes between like molecules are 23% off, and 47 of the 49 clear ones have the right sign. The other methods' mean errors are PBE0-D3(BJ) 3.7%, r²SCAN-D4 6.2%, ωB97M(2) 5.3%, CCSD(T) 3.8% on 25. CCSD(T)'s leaves out 1 case with a free Cu atom or opposed spins, withheld by a rule made after this check showed that such values can be far off.", "check_of_the_search": "Of 139 random reactions that were searched again, with 2.5 times the effort and other random starts, 0 of 263 species and 2 of 32 saddles came out over 4 kJ/mol lower. The largest fall in a barrier was 41 kJ/mol (13%). The reaction enthalpies moved by a mean of 0.1 kJ/mol (0.04%). That leaves out 1 whose repeat hadn't ended.", "doubts": ["Some of these results are doubtful; see the notes after them."], "products_less_reactants": {"enthalpy_at_298_K_kJ_per_mol": {"ωB97M-V": 189.7, "PBE0-D3(BJ)": 229.2, "r²SCAN-D4": 257.4, "ωB97M(2)": 263.1, "CCSD(T)": 249.1}, "agreement": "The 5 values agree on its sign. They span 73 kJ/mol, or 39% of ωB97M-V's.", "its_parts_kJ_per_mol": {"ωB97M-V electronic energy": 221.1, "spin–orbit shift": -29.6, "PBE0-D3(BJ) zero-point energy": -2.9, "heating to 298 K": 1.1}, "PBE0-D3(BJ)_entropy_at_298_K_J_per_mol_K": 152, "ωB97M-V_Gibbs_energy_at_1_bar_kJ_per_mol": {"298 K": 144, "500 K": 112, "700 K": 80}, "D3(BJ)_dispersion's_part_of_PBE0's_value_kJ_per_mol": 15.8}, "the_broken_bond_in_PBE0-D3(BJ)": {"ligand": "I", "distances_Å": {"Ti–I": 2.528}, "bond_order": 1.17, "relaxed_force_constant_N_per_m": 177, "ligand's_intrinsic_charge_e": -0.21, "ligand's_Bader_charge_e": -0.43, "electronic_energy_to_part_the_unrelaxed_fragments_kJ_per_mol": 286, "their_relaxation_afterwards_kJ_per_mol": {"the rest": -25, "the ligand": 0}}, "ceilings_on_the_rate": {"method": "A rough ceiling, as no path was searched: the equilibrium constant, times the rate at which the two products would rejoin if every collision of hard spheres 5 Å across did so, and at most kT/h. A barrier to rejoining, a change of spin or the need to line up makes the real rate lower, perhaps by powers of ten. It's the forward rate alone, in the high-pressure limit, so a small molecule at a reactor's pressure can be far slower, and a surface far faster. The rates aren't checked against measurements, and an error of 10 kJ/mol changes one 8-fold at 300 °C. The methods share their entropies, whose error can be tenfold too, and isn't in the spread.", "200 °C": {"log10_of_the_rate_per_s": {"ωB97M-V": -3.3, "PBE0-D3(BJ)": -7.6, "r²SCAN-D4": -10.7, "ωB97M(2)": -11.4, "CCSD(T)": -9.8}, "spread_across_methods_in_powers_of_ten": 8.1, "in_ωB97M-V": {"set_by": "the products' parting", "ΔH_kJ_per_mol": 189, "log10_of_the_prefactor_of_exp(−ΔH/RT)_per_s": 17.6}}, "300 °C": {"log10_of_the_rate_per_s": {"ωB97M-V": 0.4, "PBE0-D3(BJ)": -3.2, "r²SCAN-D4": -5.8, "ωB97M(2)": -6.3, "CCSD(T)": -5.0}, "spread_across_methods_in_powers_of_ten": 6.7, "in_ωB97M-V": {"set_by": "the products' parting", "ΔH_kJ_per_mol": 189, "log10_of_the_prefactor_of_exp(−ΔH/RT)_per_s": 17.6}}, "400 °C": {"log10_of_the_rate_per_s": {"ωB97M-V": 3.0, "PBE0-D3(BJ)": -0.1, "r²SCAN-D4": -2.3, "ωB97M(2)": -2.7, "CCSD(T)": -1.6}, "spread_across_methods_in_powers_of_ten": 5.7, "in_ωB97M-V": {"set_by": "the products' parting", "ΔH_kJ_per_mol": 188, "log10_of_the_prefactor_of_exp(−ΔH/RT)_per_s": 17.6}}}, "species": [{"species": "TiI4", "name": "titanium tetraiodide", "formula": "I4Ti", "spin": "singlet", "starts_relaxed": {"by the learned potential": 16, "by DFT, until clearly higher": 3}, "in_PBE0-D3(BJ)": {"bonds_to_the_centre": [{"ligand": "I", "count": 4, "distances_Å": {"Ti–I": 2.528}, "bond_order": 1.17, "relaxed_force_constant_N_per_m": 177, "ligand's_intrinsic_charge_e": -0.21}], "angles_degrees": {"I–Ti–I": [109, 110]}, "centre's_charge_e": {"intrinsic": 0.85, "Bader": 1.71}, "dipole_moment_D": 0.0, "highest_filled_level_eV": -7.77, "orbital_gap_eV": 4.16, "zero_point_energy_kJ_per_mol": 8.7, "entropy_at_298_K_J_per_mol_K": 411, "strongest_harmonic_infrared_bands_[cm⁻¹,km/mol]": [[335, 206]], "atoms_Å": "Ti 0.000 0.000 0.000; I 0.604 -2.451 0.136; I 0.105 0.761 -2.408; I 1.634 1.349 1.380; I -2.341 0.344 0.891"}}, {"species": "TiI3", "name": "titanium triiodide", "formula": "I3Ti", "spin": "doublet", "⟨S²⟩_in_ωB97M-V": 0.757, "starts_relaxed": {"by the learned potential": 16, "by DFT, until clearly higher": 5}, "in_PBE0-D3(BJ)": {"bonds_to_the_centre": [{"ligand": "I", "count": 3, "distances_Å": {"Ti–I": 2.552}, "bond_order": 1.07, "relaxed_force_constant_N_per_m": 167, "ligand's_intrinsic_charge_e": -0.32}], "angles_degrees": {"I–Ti–I": [120]}, "centre's_charge_e": {"intrinsic": 0.97, "Bader": 1.57}, "centre's_intrinsic_spin_population": 1.16, "dipole_moment_D": 0.01, "highest_filled_level_eV": -7.61, "orbital_gap_eV": 4.33, "zero_point_energy_kJ_per_mol": 5.9, "entropy_at_298_K_J_per_mol_K": 382, "strongest_harmonic_infrared_bands_[cm⁻¹,km/mol]": [[340, 182]], "atoms_Å": "Ti 0.000 0.000 0.000; I -2.360 -0.971 0.018; I 1.435 -0.102 2.107; I 0.924 1.069 -2.125"}}, {"species": "I", "name": "iodine atom", "formula": "I", "smiles": "[I]", "spin": "doublet", "⟨S²⟩_in_ωB97M-V": 0.753}], "notes_on_the_results": {"doubts": ["ωB97M-V's reaction energy is 59 kJ/mol below CCSD(T)'s 280 (both electronic), so the main value is unsure."]}, "run_times": ["search over shapes, conformers and spins, with the learned potential OrbMol-v2, 2 runs (4 to 5 atoms): 16 to 25 s each on 4 vCPUs (AMD EPYC).", "PBE0-D3(BJ) relaxations and vibrations, in the DFT code (5 atoms): 496 s on 8 vCPUs (AMD EPYC).", "single points in four functionals, with PBE0's charges and bond orders, in the DFT code (5 atoms): 117 s on 8 vCPUs (AMD EPYC).", "PBE0-D3(BJ) relaxations and vibrations, in the DFT code, 2 runs (1 to 4 atoms): 6 to 2,303 s each on 4 vCPUs (AMD EPYC).", "single points in four functionals, with PBE0's charges and bond orders, in the DFT code, 2 runs (1 to 4 atoms): 7 to 380 s each on 4 vCPUs (AMD EPYC).", "PBE0 single points without and with spin–orbit coupling, in the DFT code, 3 runs (1 to 5 atoms): 4 to 128 s each on 4 vCPUs (AMD EPYC).", "CCSD(T) in a triple-zeta basis, and MP2 in a quadruple-zeta one, in the DFT code, 2 runs (4 to 5 atoms): 76 to 1,069 s each on 16 vCPUs (AMD EPYC).", "CCSD(T) in a triple-zeta basis, and MP2 in a quadruple-zeta one, in the DFT code (1 atoms): 5 s on 4 vCPUs (AMD EPYC).", "PBE0-D3(BJ) single points of the two unrelaxed fragments, in the DFT code (4 atoms): 72 s on 4 vCPUs (AMD EPYC)."]}